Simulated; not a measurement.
{"material": "amorphous Si₅₈H₄₂ at 1.818 g/cm³", "family": "covalent amorphous films", "design": {"base": "Si", "second": "H", "second_percent": 42, "third": null, "third_percent": 0, "fourth": null, "fourth_percent": 0, "packing": 87}, "nominal_atomic_percent": {"H": 42.0, "Si": 58.0}, "method": "One cell of this glass, which learned potentials quenched from the melt and DFT then relaxed. One cell's values scatter about the glass's. Springs hindered gas molecules from forming while it was hot, and where there is Si they also hinder any O from bonding to C or H. The density is an input. So fast a quench leaves far more dangling bonds than a real film has, and the composition may really crystallise or unmix. VASP then calculated the cells in r²SCAN+rVV10 at one k-point, without spin. A cell counts as relaxed if no force is over 0.15 eV/Å. A learned potential proposes how the ions follow a strain or a field, and directions in which it slides are pinned. That can leave one cell's modulus a fifth too high. The moduli are Voigt's averages, an upper bound. Neighbours are counted within 0.4 Å of the sum of their covalent radii but not across four-membered rings, and their means are over the atoms other than hydrogen. The mean bond length averages each kind of bond's median, and leaves out bonds to hydrogen. The formation energy is from the elements' crystals and molecules, whose runs had their own cutoff and k-meshes, with no correction. The electrons' responses are plain r²SCAN's. The spectrum is of independent electrons on a finer mesh, with the empty bands raised by HSE06's shift. The index is at 633 nm, from ε∞ in a finite field, with that spectrum's dispersion. A defect's absorption can pull a cell's index below √ε∞.", "check_against_measurements": {"summary": "Against measurements on deposited films, at their measured densities, this method's mean error, and its root-mean-square error in a change, were: Young's modulus 15% high and 31% (9 cases, and 4 with no value); index 31% high and 76% (10 cases, and 7 with no value); dielectric constant κ 4% low and 23% (13 cases, and 1 with no value). Over amorphous materials of all sorts, they were 1% high and 2% for 50 bond lengths, and 1% high and 13% for 53 coordination numbers. The index did no better than predicting no change. No formation energy or thermal conductivity was compared.", "properties": {"Young's modulus": {"bar": "missed, with an error in a change of 31%, against a bar of 22% and 143% for predicting no change", "least_change_taken_as_resolved": "37%"}, "dielectric constant κ": {"bar": "missed, with an error in a change of 23%, against a bar of 15% and 40% for predicting no change", "least_change_taken_as_resolved": "27%"}, "mean bond length": {"bar": "missed, with an error in a change of 2.7% among films, against a bar of 2% and 22% for predicting no change", "least_change_taken_as_resolved": "4%"}, "mean coordination number": {"bar": "missed, with an error in a change of 13% (15% among films), against a bar of 10% and 69% for predicting no change", "least_change_taken_as_resolved": "17%"}}, "failed": {"refractive index": "an error in a change of 76%, against a bar of 3.5% and 18% for predicting no change"}}, "atoms_in_the_cell": {"H": 60, "Si": 83}, "density_g_per_cm3": 1.818, "youngs_modulus_gpa": 56.052, "mean_coordination": 4.0, "mean_bond_length_angstrom": 2.363, "formation_energy_ev_per_atom": 0.176, "pressure_gpa": -0.174, "static_dielectric_constant": 8.95, "refractive_index": 3.102, "bulk_modulus_gpa": 36.33, "shear_modulus_gpa": 22.55, "electronic_dielectric_constant": 7.707, "hse06_gap_between_levels_at_gamma_ev": 2.262, "failures": [], "structure_from_the_learned_potential": {"cubic_cell_side_angstrom": 12.975, "positions_angstrom": {"H": [[9.503, 9.246, 5.371], [10.265, 10.606, 12.497], [5.852, 0.81, 2.13], [11.257, 0.934, 5.413], [3.333, 3.356, 9.86], [2.86, 4.544, 6.993], [12.183, 7.772, 12.311], [2.995, 5.93, 12.325], [4.532, 4.67, 11.431], [6.938, 6.964, 4.85], [1.317, 11.475, 11.605], [3.24, 10.773, 5.891], [12.245, 3.146, 8.956], [12.557, 6.804, 10.388], [4.826, 12.25, 9.996], [2.427, 2.796, 6.204], [12.663, 5.755, 6.03], [12.693, 3.341, 5.522], [8.095, 5.186, 4.374], [3.964, 8.076, 5.173], [5.382, 8.311, 3.117], [1.091, 3.672, 1.107], [4.94, 10.5, 11.307], [10.904, 8.476, 10.871], [11.876, 11.151, 1.293], [7.29, 3.355, 12.704], [0.894, 9.463, 10.424], [4.294, 2.789, 7.074], [12.382, 9.621, 12.0], [1.851, 5.942, 3.896], [0.658, 9.621, 0.914], [3.037, 7.897, 3.691], [2.82, 6.466, 1.618], [0.805, 5.685, 12.058], [9.643, 3.294, 7.876], [8.699, 7.258, 6.403], [1.802, 7.908, 9.143], [10.316, 8.446, 7.749], [12.709, 6.022, 3.853], [12.55, 0.158, 1.018], [0.705, 1.467, 6.966], [12.15, 11.972, 11.992], [8.963, 1.712, 2.208], [6.732, 10.227, 5.95], [3.49, 1.286, 8.884], [10.562, 6.105, 7.425], [0.58, 0.834, 10.977], [8.337, 7.419, 3.141], [9.935, 1.151, 7.547], [1.844, 2.581, 12.007], [2.056, 0.105, 12.661], [12.767, 6.909, 8.088], [10.679, 6.568, 5.023], [5.684, 11.314, 0.412], [7.761, 12.216, 12.623], [6.892, 12.039, 3.09], [9.857, 4.625, 5.948], [12.229, 0.291, 7.67], [5.25, 10.578, 4.182], [1.865, 11.248, 1.922]], "Si": [[5.654, 12.88, 7.129], [4.932, 1.557, 12.117], [8.49, 6.721, 9.592], [4.429, 7.886, 9.929], [10.816, 5.23, 0.365], [1.89, 10.551, 10.603], [0.544, 5.693, 10.595], [6.614, 7.653, 10.659], [9.687, 0.024, 10.515], [10.809, 11.221, 9.461], [7.774, 11.798, 11.197], [4.711, 9.072, 7.929], [5.34, 3.067, 6.061], [9.846, 11.79, 3.643], [4.372, 7.369, 6.408], [8.933, 11.156, 7.827], [7.491, 9.658, 1.097], [6.535, 3.557, 9.263], [2.305, 4.527, 3.809], [1.362, 8.371, 1.337], [6.546, 2.407, 0.632], [1.906, 11.546, 8.509], [2.647, 5.995, 7.227], [11.65, 2.602, 2.738], [4.997, 0.752, 3.352], [1.766, 8.65, 3.621], [6.308, 1.158, 5.233], [9.96, 10.626, 5.71], [8.482, 2.15, 4.885], [3.332, 0.302, 0.416], [2.477, 6.603, 9.445], [8.95, 3.662, 6.612], [2.472, 3.7, 1.675], [2.67, 9.944, 7.006], [11.696, 10.735, 2.71], [7.738, 9.499, 11.686], [6.833, 4.501, 7.113], [6.151, 4.021, 2.388], [12.324, 3.653, 10.358], [11.47, 10.706, 11.632], [8.025, 11.78, 2.159], [0.462, 2.108, 11.739], [1.329, 0.95, 4.088], [3.518, 5.535, 0.679], [7.132, 5.944, 12.189], [4.597, 3.417, 10.643], [5.986, 6.044, 5.538], [5.601, 8.245, 1.644], [8.232, 4.592, 10.589], [2.966, 1.494, 2.413], [0.266, 11.81, 4.162], [9.566, 7.176, 7.595], [8.362, 0.953, 1.057], [0.431, 3.082, 4.234], [6.53, 10.646, 7.37], [12.37, 7.146, 0.657], [10.258, 3.711, 11.553], [4.704, 4.424, 4.277], [8.917, 0.487, 8.394], [12.33, 10.678, 6.019], [3.6, 9.032, 0.65], [0.484, 6.739, 6.786], [2.207, 10.903, 3.344], [6.759, 1.269, 8.691], [4.431, 11.496, 3.353], [3.812, 9.535, 11.383], [10.347, 4.527, 2.52], [10.444, 1.051, 4.16], [0.858, 8.828, 5.822], [5.766, 5.917, 1.073], [2.017, 1.376, 6.273], [11.24, 8.358, 2.383], [12.091, 1.519, 0.628], [5.94, 0.103, 10.543], [8.97, 8.116, 1.973], [10.053, 1.453, 12.396], [9.122, 6.754, 0.119], [12.583, 11.864, 8.021], [9.522, 8.044, 11.219], [8.224, 4.029, 3.445], [11.284, 6.396, 3.682], [4.324, 11.236, 1.049], [3.38, 0.265, 7.8]]}}, "structure_relaxed_by_dft": {"cubic_cell_side_angstrom": 12.975, "positions_angstrom": {"H": [[9.556, 9.217, 5.353], [10.199, 10.641, 12.511], [5.877, 0.832, 2.101], [11.279, 0.902, 5.416], [3.346, 3.36, 9.821], [2.936, 4.575, 6.977], [12.157, 7.762, 12.306], [3.049, 5.939, 12.28], [4.554, 4.673, 11.411], [6.898, 6.923, 4.793], [1.289, 11.44, 11.655], [3.229, 10.852, 5.914], [12.228, 3.178, 8.966], [12.561, 6.827, 10.378], [4.839, 12.219, 9.969], [2.424, 2.748, 6.206], [12.669, 5.781, 5.993], [12.699, 3.315, 5.547], [8.071, 5.145, 4.412], [3.958, 8.162, 5.167], [5.372, 8.295, 3.14], [1.059, 3.69, 1.077], [4.89, 10.522, 11.327], [10.883, 8.505, 10.841], [11.886, 11.14, 1.289], [7.295, 3.354, 12.695], [0.84, 9.43, 10.449], [4.307, 2.739, 7.085], [12.348, 9.618, 12.146], [1.861, 5.952, 3.91], [0.631, 9.617, 0.905], [3.051, 7.849, 3.679], [2.837, 6.493, 1.591], [0.878, 5.71, 12.052], [9.616, 3.297, 7.879], [8.685, 7.269, 6.399], [1.784, 7.937, 9.088], [10.313, 8.471, 7.747], [12.703, 5.993, 3.831], [12.602, 0.169, 1.056], [0.688, 1.359, 6.935], [12.12, 11.999, 12.046], [8.981, 1.718, 2.208], [6.772, 10.204, 5.956], [3.506, 1.275, 8.906], [10.561, 6.111, 7.438], [0.512, 0.831, 10.963], [8.323, 7.418, 3.133], [9.891, 1.162, 7.487], [1.863, 2.548, 11.987], [2.073, 0.085, 12.602], [12.78, 6.893, 8.1], [10.664, 6.586, 5.046], [5.695, 11.304, 0.42], [7.774, 12.256, 12.654], [6.89, 12.069, 3.087], [9.859, 4.637, 5.924], [12.196, 0.287, 7.731], [5.294, 10.605, 4.168], [1.884, 11.245, 1.904]], "Si": [[5.658, 12.863, 7.129], [4.933, 1.541, 12.096], [8.473, 6.725, 9.586], [4.422, 7.886, 9.932], [10.822, 5.236, 0.398], [1.848, 10.512, 10.644], [0.567, 5.728, 10.595], [6.605, 7.656, 10.655], [9.71, 0.031, 10.507], [10.84, 11.193, 9.522], [7.784, 11.828, 11.219], [4.721, 9.087, 7.929], [5.335, 3.045, 6.055], [9.849, 11.777, 3.639], [4.366, 7.411, 6.379], [8.975, 11.144, 7.838], [7.47, 9.653, 1.087], [6.547, 3.563, 9.251], [2.274, 4.525, 3.791], [1.337, 8.371, 1.348], [6.552, 2.393, 0.616], [1.899, 11.534, 8.559], [2.664, 6.02, 7.206], [11.63, 2.603, 2.747], [4.992, 0.782, 3.31], [1.803, 8.643, 3.622], [6.306, 1.139, 5.217], [9.991, 10.604, 5.703], [8.479, 2.13, 4.892], [3.329, 0.285, 0.39], [2.474, 6.638, 9.42], [8.949, 3.671, 6.597], [2.441, 3.711, 1.647], [2.686, 9.983, 7.018], [11.711, 10.724, 2.709], [7.721, 9.519, 11.664], [6.821, 4.507, 7.087], [6.135, 4.013, 2.375], [12.339, 3.682, 10.368], [11.462, 10.707, 11.711], [8.022, 11.776, 2.16], [0.459, 2.113, 11.737], [1.343, 0.95, 4.075], [3.512, 5.535, 0.657], [7.151, 5.95, 12.197], [4.602, 3.41, 10.626], [5.941, 6.034, 5.511], [5.575, 8.237, 1.66], [8.24, 4.596, 10.594], [2.953, 1.504, 2.373], [0.291, 11.807, 4.163], [9.561, 7.193, 7.595], [8.373, 0.947, 1.06], [0.418, 3.074, 4.245], [6.559, 10.636, 7.379], [12.359, 7.148, 0.658], [10.272, 3.725, 11.569], [4.664, 4.385, 4.269], [8.927, 0.487, 8.386], [12.36, 10.692, 6.033], [3.575, 9.039, 0.666], [0.49, 6.737, 6.789], [2.223, 10.897, 3.331], [6.773, 1.272, 8.677], [4.435, 11.515, 3.368], [3.793, 9.515, 11.399], [10.323, 4.531, 2.55], [10.448, 1.039, 4.172], [0.888, 8.836, 5.839], [5.765, 5.917, 1.064], [2.02, 1.317, 6.274], [11.234, 8.361, 2.393], [12.104, 1.513, 0.64], [5.944, 0.089, 10.519], [8.963, 8.122, 1.974], [10.067, 1.454, 12.4], [9.139, 6.775, 0.117], [12.582, 11.861, 8.059], [9.518, 8.056, 11.213], [8.202, 4.009, 3.45], [11.275, 6.399, 3.705], [4.341, 11.234, 1.067], [3.384, 0.244, 7.828]]}}, "run_times": ["melt and quenches on learned NEPs in LAMMPS, and an anneal on PET-MAD-S 1.6, 6 runs (142 to 143 atoms): 5,023 to 6,261 s each on 4 vCPUs (AMD EPYC).", "r²SCAN+rVV10 relaxation in VASP, 6 runs (142 to 143 atoms): 324 to 742 s each on 16 vCPUs (AMD EPYC, Intel Xeon).", "r²SCAN response to a field in VASP, 4 runs (143 atoms): 467 to 2,133 s each on 16 vCPUs (AMD EPYC, Intel Xeon).", "r²SCAN+rVV10 force constants in VASP, 4 runs (143 atoms): 679 to 1,738 s each on 16 vCPUs (AMD EPYC).", "r²SCAN+rVV10 elastic constants in VASP, 6 runs (142 to 143 atoms): 483 to 1,481 s each on 16 vCPUs (AMD EPYC, Intel Xeon).", "HSE06 levels in VASP, 4 runs (143 atoms): 92 to 120 s each on 16 vCPUs (AMD EPYC).", "r²SCAN optical spectrum in VASP, 4 runs (143 atoms): 398 to 593 s each on 16 vCPUs (AMD EPYC)."]}